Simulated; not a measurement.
{"formula": "Mg2Ga2Se5", "space_group": "P-3m1", "property": "spin–orbit splittings at the band edges", "method": {"name": "r²SCAN with spin–orbit coupling", "program": "dft", "known_error": "In our tests on 11 semiconductors with no atom heavier than tellurium, r²SCAN's split-off energies were typically 5% under the measured ones (in Carrier and Wei, arXiv:cond-mat/0403409), while its gaps are usually too narrow, and its spin splittings have had only one test against measurement (Sakano et al., arXiv:1205.3005)."}, "notes": ["The bands, and so the gap, were made self-consistent with spin–orbit coupling, with no atom moved.", "The crystal has an inversion, which with time reversal keeps every level twofold, so no band's spins are split."], "caution": "The crystal's structure or ground state is in some doubt; see the notes after the results.", "values": {"r²SCAN_gap_without_the_coupling_eV": 0.96, "r²SCAN_gap_with_the_coupling_eV": 0.83, "valence_top_at": "Γ", "conduction_bottom_at": "Γ", "valence_spin_splitting_meV": 0, "valence_spin_splitting_coefficient_α_eV_Å": 0, "conduction_spin_splitting_meV": 0, "conduction_spin_splitting_coefficient_α_eV_Å": 0}, "structure": {"cell": {"a": 3.881, "c": 16.001}, "sites": [["Mg", "2d", "1/3", "2/3", 0.0995], ["Ga", "2d", "1/3", "2/3", 0.6696], ["Se", "1a", 0, 0, 0], ["Se", "2d", "1/3", "2/3", 0.3978], ["Se", "2d", "1/3", "2/3", 0.8137]], "relaxed_in": "r²SCAN+rVV10", "starting_structure": "a calculated one, made by putting other elements into a structure from the Materials Project or the Crystallography Open Database and relaxing it with the learned potential PET-OMat"}, "ground_state": {"method": "r²SCAN+rVV10", "program": "dft", "energy_above_hull_meV_per_atom": 8, "magnetic_order": "none"}, "notes_on_the_results": {"notes": ["Without the coupling, neither edge is a threefold level that lies clear of the other bands, so no split-off energy is given.", "The remaining notes are on the crystal's structure and ground state.", "At its size, the gap in r²SCAN+rVV10 is typically 20 to 40% too narrow, by our tests, and can be under half the real one."]}, "run_times": {"this_property": ["r²SCAN single point, 2 runs (9 atoms): 8 s (72 k-points) and 9 s (225 k-points) on 4 vCPUs (Intel Xeon).", "r²SCAN single point with band energies (9 atoms, 144 k-points, bands at 95 k-points): 5 s on 16 vCPUs (AMD EPYC).", "r²SCAN single point with band energies (9 atoms, 144 k-points, bands at 4 k-points): 7 s on 4 vCPUs (Intel Xeon 6975P-C).", "r²SCAN+SOC single point with band energies (9 atoms, 98 k-points, with a search for the band edges over many further k-points): 11 s on 16 vCPUs (AMD EPYC).", "Together these used 5.9 vCPU-minutes."]}}